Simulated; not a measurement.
{"formula": "PbIn2Br4", "space_group": "C2/m", "property": "effective masses", "method": {"name": "r²SCAN+rVV10 without spin–orbit coupling or phonons, as the bare bands' conductivity masses, averaged over each edge's carriers at 300 K", "program": "The DFT code and BoltzTraP2 26.3.1", "known_error": "Without spin–orbit coupling, masses in compounds of Tl, Pb, Bi, Po or At can be far off, and in our tests on two lead chalcogenides were about four times the measured ones or more."}, "notes": ["A carrier's mass is the harmonic mean over directions.", "The distance to the next band is the least at one k-point, among the states within 0.1 eV of the edge.", "Spin–orbit coupling on its heavy atoms can change the masses markedly.", "Coordinates of k are in the reciprocal axes of the conventional cell.", "The remaining notes are on the crystal's structure and ground state.", "Without spin–orbit coupling, the gap in r²SCAN+rVV10 of a compound of Pb, Bi or Po can be far wider than the real one, as it is in PbTe and Bi₂Te₃.", "With spin–orbit coupling a gap in r²SCAN+rVV10 is usually too narrow, so it needn't be nearer the real one than the gap without."], "caution": "The crystal's structure or ground state is in some doubt; see the notes after the results.", "values": {"electron_mass_mₑ": 0.23, "electron_masses_by_direction_mₑ": {"at 11° from the normal to the bc plane": 0.15, "along b": 0.22, "at 11° from c": 0.56}, "electron_density_of_states_mass_mₑ": 0.25, "effective_density_of_conduction_states_at_300_K_per_cm3": 3.2e+18, "conduction_bottom_at": "zone-boundary point k = (1, 0, −0.5)", "distance_to_the_next_conduction_band_eV": 1.41, "hole_mass_mₑ": 0.31, "hole_masses_by_direction_mₑ": {"at 4° from [101]": 0.2, "at 15° from [10−1]": 0.38, "along b": 0.49}, "hole_density_of_states_mass_mₑ": 0.32, "effective_density_of_valence_states_at_300_K_per_cm3": 4.5e+18, "valence_top_at": "zone-boundary point k = (1, 0, −0.5)", "distance_to_the_next_valence_band_eV": 0.97}, "structure": {"cell": {"a": 12.45, "b": 4.558, "c": 9.286, "beta": 119.43}, "sites": [["Pb", "2a", 0, 0, 0], ["In", "4i", 0.3493, 0, 0.3626], ["Br", "4i", 0.0977, 0, 0.369], ["Br", "4i", 0.317, 0, 0.911]], "relaxed_in": "r²SCAN+rVV10", "starting_structure": "a calculated one from the Alexandria database"}, "ground_state": {"method": "r²SCAN+rVV10", "program": "dft", "energy_above_hull_meV_per_atom": 41, "magnetic_order": "none"}, "notes_on_the_results": {"notes": ["The remaining notes are on the crystal's structure and ground state.", "The crystal's relaxation moved far from the starting structure."]}, "run_times": {"this_property": ["r²SCAN+rVV10 single point with band energies (7 atoms, 50 k-points, bands at 69 k-points): 12 s on 4 vCPUs (Intel Xeon).", "r²SCAN+rVV10 single point with band energies, 5 runs (7 atoms, 50 k-points): from 4 s (bands at 150 k-points) to 10 s (bands at 320 k-points) on 16 vCPUs (Intel Xeon), summing to 37 s.", "BoltzTraP2, band interpolation and Boltzmann transport (7 atoms, 2 bands, 584 irreducible k-points): 30 s on 4 vCPUs (AMD EPYC).", "Together these used 13 vCPU-minutes."]}}